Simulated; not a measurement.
{"formula": "BaCu2Sb4", "space_group": "Fddd", "property": "optical response and colour of a metal", "method": {"name": "r²SCAN+rVV10", "program": "dft", "known_error": "In our tests on 21 metals, its reflectance near 633 nm missed the measured one by 4 percentage points in the median, but by 19 to 28 in copper, TiN and AuAl₂, and in an earlier test by 38 in VN."}, "notes": ["The spectrum is that of independent particles, without local fields or spin–orbit coupling. The free electrons' damping isn't calculated, but taken as 0.1 eV. The transitions between bands are smeared by 0.1 eV, and their lifetimes, which would smooth peaks and dips, are left out.", "A reflectance is a flat surface's at normal incidence, and the colour is that of its mirror reflection in daylight. They and ε are means over polarisations. The film is free-standing and has that mean ε, and the sunlight is AM1.5G. The sphere is far smaller than the wavelength, and a value for a range is a mean over photon energy.", "r²SCAN+rVV10 puts the filled d bands of Cu too high, so any transitions from them begin too low, in a true metal by some tenths of an eV.", "The lowest plasmon is taken as the first energy at which ε₁ rises through zero with an ε₂ under 2, or under 5 if that zero is sharp. The strongest peak of energy loss can lie far higher. Over 8 eV ε₁ often grazes zero, so the plasmon can be many eV wide, and another zero could have counted. Its energy hasn't been tested against measurement."], "structure": {"origin_choice": 2, "cell": {"a": 6.389, "b": 11.025, "c": 22.657}, "sites": [["Ba", "8a", 0.125, 0.125, 0.125], ["Cu", "16g", 0.125, 0.125, 0.4934], ["Sb", "32h", 0.0622, 0.3017, 0.5656]], "relaxed_in": "r²SCAN+rVV10", "starting_structure": "a guess, made by putting other elements into another crystal's structure, and relaxing or resizing it with learned potentials"}, "values": {"unscreened_plasma_energy_of_free_electrons_eV": 2.15, "least_unscreened_plasma_energy_over_polarisations_eV": 1.97, "polarisation_of_plasmon_and_onset": "along a", "lowest_plasmon_eV": 12.7, "interband_onset_eV": null, "reflectance_percent": {"450 nm": 45, "550 nm": 47, "633 nm": 44, "650 nm": 44}, "permittivity_at_633_nm": {"ε1": 10, "ε2": 15}, "interband_ε2": {"0.5 eV": 18, "0.75 eV": 15, "1 eV": 13, "1.25 eV": 12, "1.5 eV": 17, "2 eV": 16, "3 eV": 16, "5 eV": 7.6}, "colour_CIELAB": {"L*": 74, "a*": -2, "b*": 1, "C*": 2}, "sunlight_absorbed_by_an_opaque_piece_percent": 54, "daylight_through_a_10_nm_film_percent": 25, "width_of_hyperbolic_range_eV": 0.0, "absorption_of_a_small_sphere_in_water_um2_per_um3": {"400 to 700 nm": 12, "700 to 1350 nm": 4.3}, "mean_interband_ε2_from_800_to_2500_nm": 15}, "ground_state": {"method": "r²SCAN+rVV10", "program": "dft", "energy_above_hull_meV_per_atom": 98, "magnetic_order": "none"}, "notes_on_the_results": {"notes": ["The free electrons' plasma energy is 2.15 eV (2.3 along a, 2.1 along b and 2.0 along c). The plasmon is given for light polarised along a, where the crystal conducts best. That polarisation's ε₁ first rises through zero at 0.41 eV, but with an ε₂ of 34 that is too damped to count as a plasmon. The lowest zero that is sharp, or has little loss, is the plasmon at 12.70 eV.", "Up to 8 eV, the mean ε₂ of the transitions between bands has local peaks of 18 at 0.5 eV, 18 at 1.6 eV and 18 at 2.2 eV. For light polarised along a, the ε₂ of the transitions between bands is already over 1 at 0.3 eV, the lowest energy that is looked at, so no onset is given. A clear window, in which it stays under 1 just above the plasmon, is looked for only where the plasmon lies under 5 eV.", "At 633 nm, depending on the polarisation, it reflects 41% along a, 42% along b and 48% along c, a contrast of 7 points.", "The absorption of a small sphere of it in water has no strong, clear peak between 0.5 and 5 eV, but rises to 69 μm² per μm³ by 5 eV. The sphere's plasmon needs ε₁ near −3.5 and a small ε₂.", "From 3.08 eV to 3.50 eV, ε₁ is negative for one polarisation and positive for another. But to count as hyperbolic it has to be larger in size than ε₂ in both, and no such range is 0.05 eV wide. Within that stretch it comes nearest at 3.33 eV, where ε is 0.21 + 18i along a, 3.0 + 16i along b and −3.2 + 17i along c."]}, "run_times": {"this_property": ["r²SCAN+rVV10 single point with independent-particle optics (14 atoms, 189 k-points, 228 bands, k·p interpolation between the k-points): 1.7 min on 16 vCPUs (Intel Xeon)."]}}